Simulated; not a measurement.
{"material": "amorphous SiO₂/largely crystalline HfO₂ with an oxide layer of 75% Ti and 25% Dy", "family": "dipole layers between amorphous silica and largely crystalline hafnia", "design": {"dopant": "Dy", "codopant": "Ti", "share": 75}, "added_cations_1e14_per_cm2": {"Dy": 1.81, "Ti": 5.44}, "method": "Learned potentials made this structure. NEP89 quenched the two films, and PET-MAD relaxed them, and then, with every mass set to 25 u, melted the middle of the stack at 5000 K, held it at 3200 K for 4.5 ps, cooled it to 1400 K in 9 ps and then to 100 K, and relaxed it. r²SCAN in our DFT code at 500 eV (PAW, Γ point, dipole correction) then relaxed it for up to 12 steps, towards 0.12 eV/Å. Atoms tagged 0 stayed where the potentials put them, and those tagged 2 moved as one body. The undoped stacks' and crystalline oxides' values were calculated beforehand in our DFT code, with the same PAW files. A threshold shift is the vacuum step of a blank, which is the same stack with a layer of HfO₂, less this stack's. The learned potential is poor for open 4f shells, so it melted Y in place of Dy, and only the DFT relaxation tells the two apart. There Dy is trivalent, with its 4f electrons held in the core, so their levels are left out of the gap.", "check_against_measurements": "This method missed its check: for six elements, differences between mean shifts were 0.32 V off, where 0.25 was allowed and predicting no change gives 0.44. That supports a large change's direction, and not its size. The other quantities are unchecked. Measured with Dy alone, in other stacks: about −0.25 V from a 1 nm cap, of which an unknown share reached the interface (Van Elshocht et al., Journal of Vacuum Science and Technology B 27, 209, 2009). Measured with Ti alone, in other stacks: about +0.25 V for 1 nm of its oxide (Maeng et al., Applied Physics Letters 96, 082905, 2010).", "limits": "There is no silicon channel, gate metal or fixed charge, and the layer was put at the interface by hand. The potentials have no explicit long-range electrostatics. PET-MAD's energies favour large dipoles more than r²SCAN's do, so it probably exaggerates differences between layers. The slab's free faces can set its gap. The melt's height is fixed by an assumed volume for each oxide, which the added thickness mostly repeats.", "note": "This is one small glass. Its step scatters from glass to glass by 0.6 to 1.2 V, depending on the layer, so only the mean of many is a prediction. A state's shares are as our DFT code divides it among the atoms, and another division would give other shares.", "caution": "Some of these results are doubtful; see the notes after them.", "zero_of_the_shifts": "The blank only adds HfO₂ to HfO₂, which should shift nothing, yet its vacuum step lies 0.26 ± 0.05 V from that of the stack with no layer, for an unknown cause. So the zero of these shifts is unsure by about that much, and those from the blank were mostly more negative than the measured ones. This layer's mean shift is negative from the blank and positive from the stack with no layer, so the calculation doesn't show which way it moves a threshold.", "threshold_shift_of_all_cells_V": {"mean": -0.011, "standard_error": 0.064, "cells": 127, "mean_from_the_stack_with_no_layer": 0.257}, "r2SCAN": {"vacuum_step_hafnia_less_silica_eV": -3.059, "slab_gap_eV": 3.077, "highest_filled_state_shares": {"O": 0.96, "Si": 0.04, "Hf": 0.0, "Ti": 0.0, "Dy": 0.0}, "lowest_empty_state_shares": {"O": 0.2, "Si": 0.0, "Hf": 0.04, "Ti": 0.74, "Dy": 0.02}, "threshold_shift_V": 1.234, "largest_force_left_eV_per_angstrom": 0.091, "dopants": {"Dy": {"effective_coordination_number": 4.8, "oxygen_bond_angstrom": 2.259, "share_of_its_oxygens_on_Si": 0.27, "share_of_its_oxygens_on_Hf": 0.45}, "Ti": {"effective_coordination_number": 4.2, "oxygen_bond_angstrom": 1.85, "share_of_its_oxygens_on_Si": 0.27, "share_of_its_oxygens_on_Hf": 0.5}}, "Si_O_Si_bridges": 44, "oxygens_on_one_Si": 8, "O_O_bonds": 0}, "structure_from_the_learned_potentials": {"cell_angstrom": [10.5, 10.5, 29.0], "elements": "O Si O O O O O O Si Si O O O Si O O O Si O O Si O O O Si Si O Si Si Si Si O O O O O O Si Si O Si O Si O O O O O Si Si O O O Si O O O Si O O Si O Si O O Si Si O O O O O Hf O O O Hf O O O O O O O O O Hf O Hf O O O O O O O Hf O O O O O Hf O Hf O O O Hf O Hf Hf Hf O O O Hf O Hf Hf O O O Hf Hf O Hf O Hf O O Hf O O O Hf O Hf Hf Hf O Hf O O O O Ti Dy Dy O O Ti O O O O Ti O Ti Ti O O O O O O Ti", "tags": "11000011000111110101000110110001100010001001010111000100100101010110100021211122221122221212212211122111121222221212111121122122212211111212211111111111111111111111111", "positions_angstrom": [[4.51, 6.268, 16.524], [0.67, 1.31, 9.27], [7.84, 9.416, 5.694], [8.157, 5.403, 7.483], [1.144, 0.239, 5.94], [3.814, 4.537, 5.681], [6.872, 8.678, 10.374], [6.594, 0.814, 9.798], [5.002, 1.686, 6.216], [2.759, 5.348, 6.644], [5.724, 2.92, 5.47], [7.629, 6.069, 16.404], [4.484, 9.63, 10.035], [3.51, 8.967, 11.184], [6.264, 6.653, 12.237], [3.978, 7.439, 11.553], [7.448, 3.324, 8.992], [9.556, 5.804, 11.208], [1.737, 1.59, 8.063], [1.562, 9.184, 20.047], [8.158, 5.497, 5.856], [0.932, 2.723, 5.742], [3.029, 6.828, 6.062], [9.443, 4.658, 12.329], [0.662, 8.121, 11.173], [9.995, 9.21, 8.746], [9.962, 8.655, 10.218], [1.352, 2.146, 11.404], [6.322, 9.556, 6.26], [4.019, 7.942, 6.678], [8.679, 4.283, 8.533], [5.361, 5.76, 9.985], [0.538, 6.491, 11.202], [1.177, 5.092, 6.542], [6.14, 9.698, 7.878], [0.122, 8.522, 5.698], [5.174, 2.442, 12.953], [4.744, 5.787, 8.54], [5.435, 4.437, 5.925], [9.903, 0.354, 8.796], [4.925, 6.157, 11.51], [5.652, 0.36, 5.6], [0.051, 3.935, 6.32], [4.34, 4.778, 12.091], [9.838, 3.474, 7.715], [5.14, 2.93, 10.276], [8.956, 8.503, 7.734], [1.424, 0.686, 10.616], [0.659, 8.565, 14.172], [6.17, 2.275, 9.188], [4.578, 7.365, 8.114], [5.369, 8.294, 5.846], [9.338, 4.465, 5.366], [7.245, 7.878, 11.772], [8.583, 6.984, 5.455], [2.973, 9.179, 6.587], [0.438, 2.731, 10.116], [1.333, 9.26, 6.544], [5.412, 1.902, 7.761], [9.221, 5.142, 9.776], [9.041, 8.372, 6.112], [8.6, 7.043, 11.593], [1.845, 1.586, 6.443], [4.118, 4.036, 17.928], [5.596, 4.886, 7.487], [4.412, 3.176, 11.733], [6.022, 9.799, 9.521], [3.397, 1.702, 6.033], [2.061, 8.595, 10.565], [3.217, 5.222, 8.226], [0.969, 8.95, 8.101], [6.674, 5.241, 5.226], [6.527, 7.701, 23.348], [9.18, 10.247, 16.18], [10.483, 5.962, 23.721], [1.221, 6.155, 19.391], [8.085, 9.263, 17.527], [9.652, 2.481, 20.119], [2.425, 9.458, 23.768], [5.23, 9.45, 23.717], [2.744, 4.203, 21.944], [0.024, 4.214, 21.758], [4.478, 9.506, 20.042], [7.265, 0.373, 18.498], [2.426, 5.952, 23.762], [8.0, 0.704, 21.957], [6.526, 0.701, 23.344], [7.672, 9.454, 23.774], [0.044, 4.347, 19.613], [0.031, 0.705, 21.761], [6.493, 5.875, 19.978], [10.476, 2.465, 23.712], [2.75, 0.703, 21.953], [7.198, 8.94, 12.999], [5.281, 7.695, 21.759], [8.002, 7.708, 21.963], [2.843, 9.672, 18.52], [6.926, 8.854, 16.064], [6.746, 2.552, 19.616], [5.273, 4.2, 21.751], [2.42, 2.457, 23.763], [1.97, 1.114, 19.259], [5.574, 0.849, 19.621], [9.34, 9.493, 20.031], [2.914, 2.325, 17.983], [0.032, 7.719, 21.768], [3.027, 9.229, 16.507], [7.996, 4.209, 21.951], [3.864, 5.952, 22.234], [7.667, 2.454, 23.763], [9.114, 5.958, 22.247], [1.276, 4.206, 23.341], [2.822, 5.69, 18.167], [5.279, 0.697, 21.756], [9.233, 4.421, 18.086], [5.229, 5.946, 23.713], [5.171, 7.526, 19.682], [0.712, 9.723, 17.867], [0.126, 7.861, 19.643], [7.891, 6.08, 18.535], [5.225, 2.453, 23.71], [9.361, 7.546, 17.963], [4.624, 8.445, 14.641], [1.282, 7.708, 23.351], [1.277, 0.707, 23.346], [4.004, 5.768, 20.036], [3.866, 9.454, 22.24], [7.672, 5.951, 23.772], [9.11, 2.458, 22.238], [6.656, 4.4, 17.938], [10.482, 9.466, 23.732], [3.86, 2.454, 22.233], [4.203, 2.447, 20.079], [7.226, 2.221, 16.265], [6.777, 7.936, 18.588], [8.053, 2.455, 17.944], [9.925, 1.522, 17.831], [6.522, 4.202, 23.339], [0.085, 0.625, 19.606], [9.118, 9.458, 22.252], [2.75, 7.706, 21.956], [5.406, 4.13, 19.611], [1.623, 3.865, 18.469], [9.297, 6.032, 20.135], [7.987, 2.436, 13.64], [5.825, 4.045, 14.994], [6.396, 2.319, 14.43], [10.031, 5.961, 16.048], [3.267, 10.432, 14.488], [10.04, 4.076, 15.006], [2.848, 2.713, 11.622], [3.26, 7.594, 15.761], [2.147, 7.866, 14.34], [10.059, 7.67, 14.883], [0.532, 2.263, 12.791], [3.442, 9.921, 12.475], [9.631, 3.302, 13.481], [5.561, 0.529, 14.694], [6.206, 9.303, 14.508], [0.328, 0.338, 16.463], [3.505, 7.695, 18.506], [2.061, 1.469, 16.414], [4.285, 0.723, 18.087], [0.957, 10.073, 14.803], [0.382, 8.781, 12.611], [1.828, 6.382, 16.584], [6.01, 5.176, 16.303]]}, "structure_after_r2SCAN": {"cell_angstrom": [10.5, 10.5, 29.0], "elements": "O Si O O O O O O Si Si O O O Si O O O Si O O Si O O O Si Si O Si Si Si Si O O O O O O Si Si O Si O Si O O O O O Si Si O O O Si O O O Si O O Si O Si O O Si Si O O O O O Hf O O O Hf O O O O O O O O O Hf O Hf O O O O O O O Hf O O O O O Hf O Hf O O O Hf O Hf Hf Hf O O O Hf O Hf Hf O O O Hf Hf O Hf O Hf O O Hf O O O Hf O Hf Hf Hf O Hf O O O O Ti Dy Dy O O Ti O O O O Ti O Ti Ti O O O O O O Ti", "tags": "11000011000111110101000110110001100010001001010111000100100101010110100021211122221122221212212211122111121222221212111121122122212211111212211111111111111111111111111", "positions_angstrom": [[4.837, 5.982, 16.366], [0.7, 1.275, 9.27], [7.84, 9.416, 5.694], [8.157, 5.403, 7.483], [1.144, 0.239, 5.94], [3.814, 4.537, 5.681], [7.03, 8.639, 10.31], [6.661, 0.792, 9.784], [5.002, 1.686, 6.216], [2.759, 5.348, 6.644], [5.724, 2.92, 5.47], [8.017, 5.823, 16.284], [4.617, 9.54, 10.077], [3.596, 8.864, 11.155], [6.37, 6.633, 12.168], [4.023, 7.337, 11.583], [7.448, 3.324, 8.992], [9.699, 5.717, 11.184], [1.737, 1.59, 8.063], [1.909, 8.808, 19.899], [8.158, 5.497, 5.856], [0.932, 2.723, 5.742], [3.029, 6.828, 6.062], [9.703, 4.592, 12.343], [0.79, 8.03, 11.045], [9.995, 9.21, 8.746], [10.033, 8.636, 10.215], [1.48, 2.028, 11.386], [6.322, 9.556, 6.26], [4.019, 7.942, 6.678], [8.679, 4.283, 8.533], [5.384, 5.71, 9.972], [0.668, 6.402, 11.03], [1.177, 5.092, 6.542], [6.14, 9.698, 7.878], [0.122, 8.522, 5.698], [5.295, 2.297, 12.9], [4.744, 5.787, 8.54], [5.435, 4.437, 5.925], [9.903, 0.354, 8.796], [5.013, 6.091, 11.503], [5.652, 0.36, 5.6], [0.051, 3.935, 6.32], [4.494, 4.7, 12.141], [9.838, 3.474, 7.715], [5.186, 2.888, 10.265], [8.956, 8.503, 7.734], [1.528, 0.602, 10.552], [0.926, 8.299, 14.049], [6.205, 2.245, 9.164], [4.578, 7.365, 8.114], [5.369, 8.294, 5.846], [9.338, 4.465, 5.366], [7.399, 7.809, 11.684], [8.583, 6.984, 5.455], [2.973, 9.179, 6.587], [0.508, 2.664, 10.176], [1.333, 9.26, 6.544], [5.412, 1.902, 7.761], [9.235, 5.064, 9.802], [9.041, 8.372, 6.112], [8.739, 6.94, 11.599], [1.845, 1.586, 6.443], [4.425, 3.686, 17.786], [5.596, 4.886, 7.487], [4.511, 3.103, 11.73], [6.119, 9.766, 9.509], [3.397, 1.702, 6.033], [2.186, 8.512, 10.443], [3.217, 5.222, 8.226], [0.969, 8.95, 8.101], [6.674, 5.241, 5.226], [6.905, 7.326, 23.201], [9.482, 9.899, 16.069], [10.861, 5.588, 23.574], [1.544, 5.79, 19.219], [8.385, 8.898, 17.388], [10.006, 2.113, 19.991], [2.803, 9.084, 23.622], [5.608, 9.075, 23.571], [3.122, 3.828, 21.798], [0.402, 3.839, 21.611], [4.833, 9.147, 19.905], [7.614, 0.022, 18.359], [2.804, 5.578, 23.615], [8.378, 0.329, 21.81], [6.904, 0.327, 23.198], [8.05, 9.08, 23.627], [0.37, 3.972, 19.455], [0.408, 0.331, 21.614], [6.833, 5.511, 19.852], [10.854, 2.091, 23.565], [3.128, 0.329, 21.806], [7.434, 8.868, 12.918], [5.658, 7.321, 21.612], [8.38, 7.334, 21.816], [3.174, 9.314, 18.369], [7.146, 8.587, 15.98], [7.064, 2.219, 19.399], [5.651, 3.825, 21.605], [2.798, 2.083, 23.616], [2.306, 0.753, 19.141], [5.92, 0.487, 19.459], [9.689, 9.125, 19.9], [3.248, 1.974, 17.873], [0.41, 7.345, 21.622], [3.291, 8.853, 16.379], [8.374, 3.835, 21.804], [4.242, 5.578, 22.088], [8.045, 2.08, 23.616], [9.492, 5.584, 22.1], [1.654, 3.832, 23.194], [3.147, 5.351, 18.002], [5.657, 0.322, 21.61], [9.532, 4.05, 17.968], [5.607, 5.571, 23.566], [5.509, 7.167, 19.542], [1.04, 9.409, 17.74], [0.473, 7.496, 19.502], [8.234, 5.731, 18.414], [5.603, 2.079, 23.563], [9.711, 7.198, 17.83], [4.878, 8.245, 14.483], [1.66, 7.334, 23.204], [1.654, 0.332, 23.199], [4.341, 5.404, 19.893], [4.243, 9.079, 22.093], [8.05, 5.576, 23.625], [9.488, 2.084, 22.091], [6.946, 4.137, 17.756], [10.86, 9.092, 23.585], [4.238, 2.079, 22.086], [4.55, 2.082, 19.93], [7.51, 1.939, 16.095], [7.127, 7.579, 18.484], [8.367, 2.127, 17.747], [10.256, 1.212, 17.686], [6.9, 3.828, 23.193], [0.42, 0.267, 19.457], [9.496, 9.084, 22.105], [3.128, 7.331, 21.809], [5.731, 3.787, 19.439], [1.945, 3.501, 18.331], [9.644, 5.667, 19.998], [8.164, 2.208, 13.418], [6.2, 3.859, 14.815], [6.615, 2.1, 14.264], [10.378, 5.683, 15.923], [3.517, 10.236, 14.469], [10.201, 3.757, 14.975], [2.946, 2.649, 11.644], [3.558, 7.275, 15.544], [2.397, 7.554, 14.182], [10.339, 7.401, 14.777], [0.682, 2.061, 12.796], [3.486, 9.811, 12.446], [9.794, 3.127, 13.386], [5.783, 0.328, 14.607], [6.451, 9.12, 14.428], [0.611, 0.028, 16.344], [3.836, 7.339, 18.393], [2.428, 1.123, 16.294], [4.624, 0.354, 17.94], [1.254, 9.778, 14.718], [0.578, 8.601, 12.531], [2.159, 6.036, 16.422], [6.386, 4.973, 16.128]]}, "notes_on_the_results": {"known_limit": "Where our DFT code holds a lanthanide's 4f shell in the core, it uses pslibrary's PAW files with an added f projector. That projector was set by agreement with VASP, so a repeat in VASP isn't wholly independent. "}, "run_times": ["melt and quench of 2 cells with the learned potential PET-MAD, 64 runs (167 atoms): 2,048 to 5,146 s each on 4 vCPUs (AMD EPYC, Intel Xeon).", "r²SCAN relaxation in our DFT code, 127 runs (167 atoms): 100 to 1,174 s each on 16 vCPUs (AMD EPYC, Intel Xeon).", "HSE06 single point in our DFT code, 4 runs (167 atoms): 507 to 1,115 s each on 16 vCPUs (AMD EPYC, Intel Xeon)."]}